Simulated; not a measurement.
{"material": "A free film of brookite (Pbca) TiO2 with (210) faces, 4 layers of cations thick, at its crystal's own lattice, with 4 × (HF taken up) on each face of the cell", "series": ["A free film of brookite (Pbca) TiO2 with (210) faces, 4 layers of cations thick, at its crystal's own lattice, with both faces ended alike. What changes is the ending."], "method": "Plane-wave PAW DFT in VASP 6.6.1, with static nuclei and a 600 eV cutoff, on a neutral periodic film of Ti32O64F8H8 with 14 Å of vacuum and a dipole correction. It was cut from the crystal's r²SCAN+rVV10 structure (indexed on a cell of 9.167, 5.441 and 5.123 Å at 90.0°, 90.0° and 90.0°), with a face of 5.123 × 14.229 Å at 90.0°. Energies are on a 2×1 k-mesh that is shifted off Γ. Levels are on a 2×2 one with Γ, which can miss a band's edge, and so are HSE06's energies, as differences from r²SCAN+rVV10's. One-shot HSE06 is HSE06's energy and levels on r²SCAN+rVV10's orbitals, without self-consistency. There is no vibrational energy, substrate or electrode. The learned potential PET-MAD, with an electrostatic term of ours, relaxed 2868 arrangements of a face on 5 cuts of the crystal, with the inside held, and then 112 whole films. With its steps, r²SCAN+rVV10 relaxed 3 structures, and this is the lowest that keeps the phase. The others ended +0.19 and +0.19 eV from it. No larger cell was searched, and no other phase unless the film fell into it. Every atom was free, with no symmetry. The other functionals' values are single points on that structure and on its crystal's. By our own marks, a film keeps its phase if at most a twentieth of its middle layers' bonds break, as few are new, and as vectors they lie within 0.35 Å of the crystal's on average. A bond that moves by over 1.2 Å counts as broken.", "known_errors": ["We have no measured energy for this sort of ending.", "The crystals' ionisation energies in HSE06, one-shot or self-consistent, against 9 from photoemission on oxides and GaN: 7% off on average (our mark is 10%), and 3 are too large in size; the changes between them are 71% off (mark 50%), and 24 of 27 go the right way. This missed our marks.", "A search with twice the effort, from another seed, found a lower form, by over 0.02 J/m², in 3 of 34 films with an ending or moved ions that keep their phase. The largest gain was 0.09 J/m², or 8% of their mean surface energy.", "The records give the forms so found, but a film with no such start may have missed as much.", "With hydrogen on the faces, the levels depend on which of several nearly tied arrangements is lowest. In 33 of our first 94 watered films with several forms, those within 0.1 eV of each other differed by over 0.5 eV in the vacuum's step, and by up to 1.9 eV, or 30% of an ionisation energy.", "In PBEsol, Quantum ESPRESSO's energies for each area differ from VASP's by 1.1% on average, in 82 of our bare films.", "On average over the 83 of our bare TiO2 films that had both, one-shot HSE06 differs from self-consistent HSE06 by 1.2% in the energy for each area, -0.04 eV (-0.4%) in the ionisation energy and +0.40 eV (+10.1%) in the gap.", "All these functionals put the anatase, brookite and α-PbO₂-type crystals under rutile, but calorimetry has the first two 27 and 7 meV per cation over it (Ranade et al., 2002), so comparisons of TiO2's phases are biased against rutile."], "thickness_at_the_crystal's_density_nm": 1.4, "r²SCAN+rVV10_phase": "Of the 120 bonds that its middle has as cut, it has broken 0, and it has made 0 new. As vectors they lie 0.03 Å from the crystal's. The coordination there is 5.7. So it keeps its phase.", "energies": {"about": "The film's energy over that of its crystal and the gases, for the area of its two faces, so it's their mean. The cell takes up 8 HF, as free molecules at 0 K.", "surface_energy_J_per_m2": {"r²SCAN+rVV10": -0.396, "r²SCAN": -0.503, "PBEsol": -0.462, "LDA": -0.527, "one-shot HSE06": -0.479}, "the_compound's_usual_phase": "rutile (P4₂/mnm)", "the_film's_energy_over_that_phase's_crystal_and_the_gases_meV_per_cation": {"r²SCAN+rVV10": -128.3, "r²SCAN": -171.9, "PBEsol": -173.4, "LDA": -181.5, "one-shot HSE06": -178.8}, "its_own_crystal's_part_of_that_meV_per_cation": {"r²SCAN+rVV10": -15.8, "r²SCAN": -28.7, "PBEsol": -41.9, "LDA": -31.7, "one-shot HSE06": -42.7}, "coverage": "5.49 × (HF taken up) per nm²", "energy_of_the_change_from_the_bare_film_eV": {"for": "each (HF taken up)", "r²SCAN+rVV10": -1.711, "r²SCAN": -1.603, "PBEsol": -1.423, "LDA": -1.697, "one-shot HSE06": -1.415, "methods_agree_on_the_sign": "yes"}}, "r²SCAN+rVV10_stress": {"about": "The film's stress beyond its crystal's, as the mean of its two faces. It's positive where a face would shrink, and x is along the cell's first axis.", "surface_stress_N_per_m": {"xx": 0.05, "yy": 0.07, "xy": 0.0}}, "levels_eV": {"the_top's_vacuum_over_the_bottom's": {"r²SCAN+rVV10": 0.0, "r²SCAN": 0.0, "PBEsol": 0.0, "LDA": 0.0}, "about_the_edges": "Against the vacuum beside each face. The film's own edges are its last filled and first empty levels, wherever in the film they lie. The crystal's edges are those of the bulk, placed by the mean potential at the middle layers' cations, so they leave out surface states and confinement.", "the_film's_own_edges": {"r²SCAN+rVV10": {"top": {"ionisation_energy": 7.84, "electron_affinity": 4.89}, "bottom": {"ionisation_energy": 7.84, "electron_affinity": 4.89}, "gap": 2.95}, "one-shot HSE06": {"top": {"ionisation_energy": 8.55, "electron_affinity": 4.06}, "bottom": {"ionisation_energy": 8.54, "electron_affinity": 4.05}, "gap": 4.49}}, "the_crystal's_edges": {"r²SCAN+rVV10": {"top": {"ionisation_energy": 7.76, "electron_affinity": 5.03}, "bottom": {"ionisation_energy": 7.75, "electron_affinity": 5.03}, "gap": 2.72}, "one-shot HSE06": {"top": {"ionisation_energy": 8.44, "electron_affinity": 4.21}, "bottom": {"ionisation_energy": 8.44, "electron_affinity": 4.21}, "gap": 4.23}}, "change_in_the_crystal's_ionisation_energy_from_the_bare_film_as_the_faces'_mean": {"r²SCAN+rVV10": 0.23, "one-shot HSE06": 0.23, "methods_agree_on_the_sign": "yes"}}, "r²SCAN+rVV10_structure": {"about": "Coordinations are Hoppe's effective ones, with their weighted bond lengths. An anion's charge is Bader's, with its hydrogens'. A face's anions are those down to 1.2 Å under its outer layer of cations.", "space_group_within_0.05_A": "P2_1/c", "its_cut_leaves_two_like_faces": true, "the_crystal": {"coordination": 5.8, "bond_A": 1.943, "bader_charge_e": 2.35, "anions": ["16 O on 3 cations at 1.96 Å, -1.18 e"]}, "layers_of_cations_from_the_top": {"coordination": [5.7, 5.7, 5.7, 5.7], "bond_A": [1.929, 1.943, 1.943, 1.929], "bader_charge_e": [2.38, 2.35, 2.35, 2.38]}, "spacings_between_them_A": [3.51, 3.516, 3.511], "their_changes_from_the_crystal's_percent": [0.1, 0.3, 0.1], "each_face's_anions_and_any_foreign_ones_inside": {"top": ["4 F on 1 cation at 1.79 Å, -0.64 e", "10 O on 3 cations at 1.95 Å, -1.17 e", "4 OH on 2 cations at 2.00 Å, -0.59 e"], "bottom": ["4 F on 1 cation at 1.79 Å, -0.64 e", "10 O on 3 cations at 1.95 Å, -1.17 e", "4 OH on 2 cations at 2.00 Å, -0.59 e"]}, "cell_A": [[5.123, 0.0, 0.0], [0.0, 14.229, 0.0], [0.0, 0.0, 29.1]], "fractional_positions": {"F": "0.0031 0.3867 0.7586; 0.4987 0.8869 0.7586; 0.2609 0.1106 0.7582; 0.2411 0.6104 0.7582; 0.7407 0.3805 0.2418; 0.7608 0.8803 0.2418; 0.5030 0.6042 0.2414; 0.9983 0.1041 0.2414", "H": "0.0216 0.9701 0.7513; 0.4789 0.4707 0.7513; 0.7616 0.7130 0.7503; 0.7386 0.2142 0.7503; 0.2394 0.7774 0.2497; 0.2610 0.2785 0.2497; 0.9802 0.5210 0.2487; 0.5206 0.0213 0.2486", "O": "0.4628 0.4388 0.7222; 0.0389 0.9387 0.7221; 0.8256 0.6998 0.7199; 0.6763 0.1997 0.7199; 0.3246 0.7576 0.6971; 0.1774 0.2576 0.6970; 0.5349 0.0174 0.6902; 0.9669 0.5173 0.6902; 0.4650 0.5984 0.6704; 0.0369 0.0985 0.6704; 0.8200 0.3560 0.6653; 0.6817 0.8561 0.6652; 0.3247 0.4123 0.6417; 0.1770 0.9123 0.6417; 0.9662 0.6791 0.6394; 0.5357 0.1790 0.6394; 0.4640 0.7288 0.6022; 0.0378 0.2288 0.6022; 0.6858 0.4932 0.5999; 0.8161 0.9932 0.5999; 0.1849 0.5515 0.5762; 0.3169 0.0515 0.5762; 0.9643 0.8089 0.5691; 0.5375 0.3089 0.5691; 0.0375 0.3901 0.5517; 0.4642 0.8901 0.5517; 0.8181 0.6473 0.5449; 0.6836 0.1473 0.5448; 0.3175 0.7057 0.5206; 0.1842 0.2057 0.5206; 0.5378 0.4710 0.5181; 0.9639 0.9710 0.5181; 0.0378 0.5200 0.4819; 0.4638 0.0200 0.4819; 0.6842 0.7853 0.4795; 0.8176 0.2854 0.4795; 0.3181 0.3437 0.4552; 0.1837 0.8437 0.4552; 0.5375 0.6009 0.4483; 0.9642 0.1009 0.4483; 0.4642 0.1821 0.4310; 0.0375 0.6821 0.4309; 0.8168 0.9395 0.4238; 0.6848 0.4395 0.4238; 0.1856 0.4978 0.4001; 0.3159 0.9978 0.4001; 0.5378 0.7622 0.3978; 0.9640 0.2622 0.3978; 0.0356 0.8120 0.3607; 0.4662 0.3119 0.3606; 0.8247 0.5787 0.3583; 0.6770 0.0786 0.3583; 0.1815 0.1349 0.3348; 0.3201 0.6349 0.3348; 0.9649 0.3926 0.3296; 0.5367 0.8925 0.3296; 0.4668 0.4736 0.3099; 0.0348 0.9736 0.3098; 0.6772 0.7334 0.3030; 0.8245 0.2334 0.3030; 0.1762 0.7912 0.2801; 0.3255 0.2912 0.2801; 0.5387 0.0524 0.2779; 0.9629 0.5523 0.2779", "Ti": "0.1294 0.3875 0.7014; 0.3724 0.8875 0.7014; 0.3565 0.1350 0.7004; 0.1454 0.6350 0.7004; 0.6436 0.4814 0.6627; 0.8582 0.9814 0.6627; 0.6376 0.7260 0.6598; 0.8642 0.2259 0.6598; 0.1364 0.6802 0.5803; 0.3654 0.1802 0.5803; 0.3630 0.4270 0.5791; 0.1388 0.9270 0.5791; 0.6392 0.7721 0.5422; 0.8626 0.2721 0.5422; 0.8640 0.5179 0.5401; 0.6377 0.0179 0.5401; 0.3639 0.4731 0.4599; 0.1377 0.9731 0.4599; 0.3626 0.7189 0.4579; 0.1392 0.2189 0.4579; 0.8629 0.5640 0.4210; 0.6387 0.0640 0.4209; 0.6364 0.3108 0.4197; 0.8654 0.8108 0.4197; 0.3641 0.7650 0.3402; 0.1375 0.2650 0.3402; 0.1436 0.5096 0.3374; 0.3580 0.0096 0.3374; 0.6454 0.3560 0.2997; 0.8563 0.8560 0.2996; 0.6293 0.6035 0.2986; 0.8723 0.1034 0.2986"}}, "run_times": ["a crystal's r²SCAN+rVV10 relaxation in VASP, with steps from PET-MAD (24 atoms): 976 s on 16 vCPUs (Intel Xeon).", "a search of the faces with the learned potential PET-MAD, 10 runs (96 to 112 atoms): 244 to 1,454 s each on 16 vCPUs (AMD EPYC, Intel Xeon).", "a film's r²SCAN+rVV10 relaxation in VASP, with steps from PET-MAD, 8 runs (96 to 112 atoms): 1,003 to 3,354 s each on 32 vCPUs (AMD EPYC, Intel Xeon).", "relaxations with the learned potential PET-MAD, 4 runs (96 to 112 atoms): 29 to 78 s each on 8 vCPUs (AMD EPYC, Intel Xeon).", "a film's single points in VASP, in r²SCAN+rVV10, r²SCAN, PBEsol and the LDA, with Bader's charges by critic2, 2 runs (96 to 112 atoms): 2,722 to 3,223 s each on 32 vCPUs (AMD EPYC).", "a film's one-shot HSE06 single point in VASP, after one in r²SCAN+rVV10, 2 runs (96 to 112 atoms): 4,021 to 6,652 s each on 32 vCPUs (AMD EPYC).", "a crystal's single points in VASP, in r²SCAN+rVV10, r²SCAN, PBEsol and the LDA, with Bader's charges by critic2, 2 runs (24 atoms): 640 to 696 s each on 16 vCPUs (AMD EPYC).", "a crystal's one-shot HSE06 single point in VASP, after one in r²SCAN+rVV10, 2 runs (24 atoms): 318 to 1,116 s each on 16 vCPUs (AMD EPYC, Intel Xeon).", "a crystal's r²SCAN+rVV10 relaxation in VASP, with steps from PET-MAD (6 atoms): 218 s on 8 vCPUs (AMD EPYC).", "a crystal's single points in VASP, in r²SCAN+rVV10, r²SCAN, PBEsol and the LDA, with Bader's charges by critic2 (6 atoms): 170 s on 8 vCPUs (AMD EPYC).", "a crystal's one-shot HSE06 single point in VASP, after one in r²SCAN+rVV10 (6 atoms): 351 s on 8 vCPUs (AMD EPYC).", "a molecule's r²SCAN+rVV10 relaxation in VASP, and its single points in the other functionals (2 atoms): 496 s on 16 vCPUs (AMD EPYC)."]}